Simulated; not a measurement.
{"formula": "Rb2H2Cl3F", "space_group": "Fmm2", "property": "effective masses", "method": {"name": "r²SCAN without spin–orbit coupling or phonons, as the bare bands' conductivity masses, averaged over each edge's carriers at 300 K", "program": "The DFT code and BoltzTraP2 26.3.1", "known_error": "In our tests against HSE06 with spin–orbit coupling, r²SCAN's mean masses were 8% off for the electrons of 12 semiconductors and 13% off for the holes of nine, which were mostly too light."}, "notes": ["A carrier's mass is the harmonic mean over directions.", "The distance to the next band is the least at one k-point, among the states within 0.1 eV of the edge.", "The remaining notes are on the crystal's structure and ground state.", "The gap of a halide in r²SCAN is typically 25 to 35% too narrow, by our tests."], "values": {"electron_mass_mₑ": 0.47, "electron_masses_by_direction_mₑ": {"along a": 0.47, "along b": 0.48, "along c": 0.48}, "electron_density_of_states_mass_mₑ": 0.47, "effective_density_of_conduction_states_at_300_K_per_cm3": 8e+18, "conduction_bottom_at": "Γ", "distance_to_the_next_conduction_band_eV": 1.54, "hole_mass_mₑ": 1.7, "hole_masses_by_direction_mₑ": {"along b": 0.65, "along c": 7.8, "along a": 16}, "hole_density_of_states_mass_mₑ": 3.8, "effective_density_of_valence_states_at_300_K_per_cm3": 1.9e+20, "valence_top_at": "Γ", "distance_to_the_next_valence_band_eV": 0.31}, "structure": {"cell": {"a": 8.18, "b": 9.724, "c": 9.855}, "sites": [["Rb", "8b", 0.25, 0.25, 0], ["H", "4a", 0, 0, 0.2007], ["H", "4a", 0, 0, 0.7468], ["Cl", "4a", 0, 0, 0.3897], ["Cl", "8c", 0, 0.1593, 0.7505], ["F", "4a", 0, 0, 0.1006]], "relaxed_in": "r²SCAN", "starting_structure": "a calculated one from the Open Quantum Materials Database"}, "ground_state": {"method": "r²SCAN", "program": "dft", "energy_above_hull_meV_per_atom": 15, "magnetic_order": "none"}, "run_times": {"this_property": ["r²SCAN single point with band energies, 2 runs (8 atoms, 4×4×4 k-mesh): 4 s (bands at 4 k-points) and 7 s (bands at 58 k-points) on 4 vCPUs (AMD EPYC).", "r²SCAN single point with band energies, 4 runs (8 atoms, 4×4×4 k-mesh): from 7 s (bands at 320 k-points) to 10 s (bands at 252 k-points) on 16 vCPUs, summing to 34 s.", "BoltzTraP2, band interpolation and Boltzmann transport (8 atoms, 3 bands, 567 irreducible k-points): 17 s on 4 vCPUs (AMD EPYC).", "Together these used 11 vCPU-minutes."]}}